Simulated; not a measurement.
{"formula": "SrRhGe3", "space_group": "I4mm", "property": "optical response and colour of a metal", "method": {"name": "r²SCAN", "program": "dft", "known_error": "In our tests on 21 metals, its reflectance near 633 nm missed the measured one by 4 percentage points in the median, but by 19 to 28 in copper, TiN and AuAl₂, and in an earlier test by 38 in VN."}, "notes": ["The spectrum is that of independent particles, without local fields or spin–orbit coupling. The free electrons' damping isn't calculated, but taken as 0.1 eV. The transitions between bands are smeared by 0.1 eV, and their lifetimes, which would smooth peaks and dips, are left out.", "A reflectance is a flat surface's at normal incidence, and the colour is that of its mirror reflection in daylight. They and ε are means over polarisations. The film is free-standing and has that mean ε, and the sunlight is AM1.5G. The sphere is far smaller than the wavelength, and a value for a range is a mean over photon energy. The dip is the lowest clear local minimum from 390 to 750 nm, and its place is only rough.", "The lowest plasmon is taken as the first energy at which ε₁ rises through zero with an ε₂ under 2, or under 5 if that zero is sharp. The strongest peak of energy loss can lie far higher. Over 8 eV ε₁ often grazes zero, so the plasmon can be many eV wide, and another zero could have counted. Its energy hasn't been tested against measurement."], "structure": {"cell": {"a": 4.454, "c": 10.133}, "sites": [["Sr", "2a", 0, 0, 0], ["Rh", "2a", 0, 0, 0.3509], ["Ge", "2a", 0, 0, 0.5904], ["Ge", "4b", 0, 0.5, 0.2467]], "relaxed_in": "r²SCAN", "starting_structure": "a calculated one from the Open Quantum Materials Database"}, "values": {"unscreened_plasma_energy_of_free_electrons_eV": 4.23, "least_unscreened_plasma_energy_over_polarisations_eV": 4.0, "polarisation_of_plasmon_and_onset": "along c", "lowest_plasmon_eV": 15.35, "interband_onset_eV": null, "reflectance_percent": {"450 nm": 45, "550 nm": 45, "633 nm": 63, "650 nm": 65}, "permittivity_at_633_nm": {"ε1": -7.7, "ε2": 11}, "dip_in_reflectance": {"wavelength_nm": 500, "reflectance_percent": 41}, "interband_ε2": {"0.5 eV": 54, "0.75 eV": 56, "1 eV": 45, "1.25 eV": 52, "1.5 eV": 26, "2 eV": 9.9, "3 eV": 16, "5 eV": 7.1}, "plasmonic_quality_−ε1/ε2_at_633_nm": 0.73, "colour_CIELAB": {"L*": 75, "a*": 12, "b*": 4, "C*": 13}, "sunlight_absorbed_by_an_opaque_piece_percent": 38, "daylight_through_a_10_nm_film_percent": 39, "width_of_hyperbolic_range_eV": 0.0, "absorption_of_a_small_sphere_in_water_um2_per_um3": {"400 to 700 nm": 18, "700 to 1350 nm": 4.1}, "mean_interband_ε2_from_800_to_2500_nm": 47}, "ground_state": {"method": "r²SCAN", "program": "dft", "energy_above_hull_meV_per_atom": 0, "magnetic_order": "none"}, "notes_on_the_results": {"notes": ["The free electrons' plasma energy is 4.23 eV (4.0 across c and 4.7 along c). The plasmon is given for light polarised along c, where the crystal conducts best. That polarisation's ε₁ first rises through zero at 1.98 eV, but with an ε₂ of 12 that is too damped to count as a plasmon. The lowest zero that is sharp, or has little loss, is the plasmon at 15.35 eV.", "Up to 8 eV, the mean ε₂ of the transitions between bands has local peaks of 55 at 0.7 eV and 17 at 2.9 eV. For light polarised along c, the ε₂ of the transitions between bands is already over 1 at 0.3 eV, the lowest energy that is looked at, so no onset is given. A clear window, in which it stays under 1 just above the plasmon, is looked for only where the plasmon lies under 5 eV.", "At 633 nm, by axis, ε is −11 + 9.8i across c and −0.61 + 12i along c. Depending on the polarisation, it reflects 71% across c and 47% along c, a contrast of 24 points.", "Between 0.5 and 5 eV, a small sphere of it in water absorbs with its most prominent peak at 2.21 eV, where its cross-section for each volume is 24 μm² per μm³ and ε is −3.5 + 8.4i for the polarisation that absorbs most. By 5 eV that cross-section has risen further, to 70. The sphere's plasmon needs ε₁ near −3.5 and a small ε₂.", "From 1.99 eV to 2.40 eV, ε₁ is negative for one polarisation and positive for another, and that is the widest of several such stretches. But to count as hyperbolic it has to be larger in size than ε₂ in both, and no such range is 0.05 eV wide. Within that stretch it comes nearest at 2.27 eV, where ε is −2.2 + 8.7i across c and 2.8 + 12i along c."]}, "run_times": {"this_property": ["r²SCAN single point with independent-particle optics (5 atoms, 600 k-points, 40 empty bands): 3.1 min on 4 vCPUs (AMD EPYC)."]}}